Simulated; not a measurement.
{"property": "hyperfine couplings of a paramagnetic defect, as ESR and ENDOR would see them", "host": "α-quartz SiO₂", "formula": "SiO2", "defect": "S on a site of O next to an interstitial Na", "symbol": "S_O–Na_i", "charge": 0, "spin_S": "1/2", "method": "Every coupling is calculated by DFT, and not measured, in the plane-wave PAW program VASP 6.6.1 (a patched build), with the tensors as in Szász, Hornos, Marsman and Gali (Phys. Rev. B 88, 075202). Each is under its method's name: the screened hybrid HSE06; DD-PBE0, an unscreened hybrid with a share of 1/ε∞ = 0.417 of exact exchange (with ε∞ from r²SCAN in our DFT code); the meta-GGA r²SCAN; or the GGA PBEsol. With less exact exchange a trapped carrier tends to spread further. The cell has 144 sites, on r²SCAN's lattice from our DFT code, with the Γ point alone, a cutoff of 400 eV and the PAW files Na_pv, O, S_GW and Si_GW. The starting structure and the spin came from an earlier search over sites, shapes and spins, in r²SCAN and HSE06 in our DFT code. HSE06 relaxed it at that spin, aiming at forces under 0.05 eV/Å. Each method was then made self-consistent at that one structure and spin, from HSE06's orbitals. The contact term includes VASP's perturbative term for the core's polarisation at O, which VASP finds with a GGA's potential in every method. It leaves out the frozen core's polarisation at Na, S and Si. The calculation is scalar-relativistic, with no spin–orbit coupling, and so has no g shift and no orbital term. It has no vibrations either. Nuclear spins, moments and abundances are from EasySpin's table, after Stone (IAEA INDC(NDS)-0658 and 0650).", "lab_check": "For nuclei other than transition-metal guests' own, the method passed its check against 73 measured couplings of 45 centres: HSE06's median error in a coupling's size was 7%, with 65 within 30%. DD-PBE0's was 7%, r²SCAN's 10% and PBEsol's 19%. HSE06's median error in 16 measured quadrupole couplings' sizes was 8%, and 58 of 71 centres had the point group of their source's model. Signs weren't checked, and many of the measured values were read from abstracts or from others' tables. Another 8 measured centres have no finished calculation.", "known_error": "In tests in HSE06 on a few centres, the largest coupling of the atom with the most spin changed by up to 7% in a cell twice as large (5 centres, in SiC, AlN, Si₃N₄ and HfO₂), by up to 3% with a higher cutoff and finer grids (9 centres), and by under 1% when relaxed further (10). In the first two of those tests, weaker couplings changed by up to 11% and 6%. All of those were at the Γ point. For five more centres in smaller cells of InGaZnO₄, In₂O₃ and ZnO, three of them at a mean-value point, the higher cutoff and finer grids changed none by over 4%. In narrower gaps the spin reaches further, and the errors are larger: for Se⁺ in Si, in PBEsol, 512 sites on a mesh changed the nearest Si's coupling by about 20%, and a weaker one by over a factor of two. Each PAW file was tested on a few small radicals or free ions, against all-electron X2C in PySCF in the same functional, with the coupling's operator by our own code. Each isotope below has VASP's error in a for the worst test with s-like spin, and for the worst with pure p or d spin, whose a comes from polarisation alone, where there was such a test. Those errors are percentages of the all-electron HSE06 value, and a positive one lies on the side away from zero. With p or d spin, much of r²SCAN's and PBEsol's difference from HSE06 in a is this error in the core's treatment, so b and the atoms' spins compare the functionals more fairly. The field gradients weren't tested in that way. Quadrupole couplings of B, Zn, Ga, Ge and In may be somewhat off. Searching 61 defects again, with three times the random moves, found a lower state at 7 of their 183 stable charges (4%).", "definitions": "Couplings are for H = S·A·I, with the state's whole spin S, and include the sign of the isotope's magnetic moment. The isotropic part a is the contact term. The axial part b is half of the dipolar principal value of largest size, so an axial tensor has a + 2b along its axis and a − b across it. At g = 2, 28.0 MHz splits a line by 1 mT. Vzz is the electric field gradient's principal value of largest size, and η is |Vxx − Vyy|/|Vzz|. In the methods other than HSE06, b and Vzz are from the principal values whose axes lie nearest to HSE06's. An atom's spin is the net spin, in electrons, of all the space that is nearer to it than to any other atom, so a vacancy's is shared among its neighbours. The parts by angular momentum are those within its PAW sphere, which misses much of a diffuse orbital and can take in some of a neighbour's. Places are in Å from the defect's middle. They and the axes are in the Cartesian frame of the primitive cell below. A small v is a vacancy.", "structure_in_HSE06": {"in_words": "One Na lies between the sites, with 5 O at 2.17 to 2.59 Å and 1 S at 2.69 Å. One S lies 0.50 Å from a 2-fold site of O, with 2 Si at 2.06 to 2.24 Å and 1 Na at 2.69 Å. Those two atoms are 2.69 Å apart.", "atoms_as_element_x_y_z_spin": ["Na -0.13 0.56 -1.22 0.00", "S 0.13 -0.56 1.22 0.03", "Si 1.53 0.88 1.69 0.00", "O -0.51 -1.56 -1.49 0.02", "O -0.51 2.73 -0.84 0.00", "Si 0.67 -2.04 -0.37 0.60", "O 1.82 -0.96 -1.08 0.12", "O 2.82 0.34 -3.05 0.01"]}, "spin_on_all_atoms_by_element": {"HSE06": {"Na": 0.0, "O": 0.34, "S": 0.03, "Si": 0.63}, "DD-PBE0": {"Na": 0.0, "O": 0.33, "S": 0.03, "Si": 0.64}, "r²SCAN": {"Na": 0.0, "O": 0.34, "S": 0.03, "Si": 0.63}, "PBEsol": {"Na": 0.0, "O": 0.36, "S": 0.03, "Si": 0.6}}, "isotopes": {"³³S": {"I": "3/2", "γ/2π_MHz/T": 3.272, "Q_barn": -0.0678, "natural_abundance_percent": 0.76, "tests_on_radicals": {"with s-like spin": {"all_electron_a_in_HSE06_MHz": 230, "VASP's_error_percent": {"HSE06": 1, "r²SCAN": -3, "PBEsol": 3}}, "with pure p spin": {"all_electron_a_in_HSE06_MHz": 34.3, "VASP's_error_percent": {"HSE06": -1, "r²SCAN": -18, "PBEsol": 18}}, "VASP's_error_in_b_in_HSE06_percent": 0}}, "²³Na": {"I": "3/2", "γ/2π_MHz/T": 11.269, "Q_barn": 0.104, "natural_abundance_percent": 100.0, "tests_on_radicals": {"with s-like spin": {"all_electron_a_in_HSE06_MHz": 877, "VASP's_error_percent": {"HSE06": -3, "r²SCAN": -13, "PBEsol": -3}}}}, "²⁹Si": {"I": "1/2", "γ/2π_MHz/T": -8.465, "natural_abundance_percent": 4.6832, "tests_on_radicals": {"with s-like spin": {"all_electron_a_in_HSE06_MHz": -416, "VASP's_error_percent": {"HSE06": 1, "r²SCAN": -5, "PBEsol": 2}}, "with pure p spin": {"all_electron_a_in_HSE06_MHz": -145, "VASP's_error_percent": {"HSE06": 3, "r²SCAN": -15, "PBEsol": 8}}, "VASP's_error_in_b_in_HSE06_percent": -1}}, "¹⁷O": {"I": "5/2", "γ/2π_MHz/T": -5.774, "Q_barn": -0.0256, "natural_abundance_percent": 0.038, "tests_on_radicals": {"with s-like spin": {"all_electron_a_in_HSE06_MHz": -275, "VASP's_error_percent": {"HSE06": 3, "r²SCAN": 15, "PBEsol": 6}}, "with pure p spin": {"all_electron_a_in_HSE06_MHz": -58.8, "VASP's_error_percent": {"HSE06": 5, "r²SCAN": 69, "PBEsol": 19}}, "VASP's_error_in_b_in_HSE06_percent": 2}}}, "about_the_shells": "No symmetry was imposed on the runs. The approximate point group has those of the crystal's operations that keep the nearby atoms within 0.07 Å (0.2 Å in a flexible network, if its bonds match), and the main spins and their couplings within 15%, in HSE06 or on a mesh if one was run. Spins and tensors are averaged over it, since the supercell and its k-point often have less symmetry than the defect. Where they split like nuclei by more than that, the group found is too low. A shell is the nuclei of one element that lie about as far from the defect's middle and whose principal values match within about 5% of the largest, by symmetry or by chance. Its values are their mean, and its place, neighbours and axis are those of one of them. Only the defect's own atoms, those with the most spin and the most strongly coupled are given, and none that lies nearly as close to the defect's image in the next cell. The values are for one frozen structure, whose spin can be gathered on fewer atoms than ESR finds. A real centre that hops or tunnels between like distortions shows their average, and one on another of the host's sites may differ.", "approximate_point_group": "C1", "shells": [{"nucleus": "³³S", "count": 1, "role": "the defect's own", "place_Å": "0.13 -0.56 1.22", "from_the_nearest_atom_with_the_most_spin_Å": 2.24, "neighbours": "2 Si at 2.06 to 2.24 Å and 1 Na at 2.69 Å", "spin_on_each_atom": {"HSE06": 0.027, "DD-PBE0": 0.025, "r²SCAN": 0.025, "PBEsol": 0.029}, "spin_in_its_sphere_in_HSE06": {"s": 0.003, "p": 0.016, "d": 0.001}, "isotropic_a_MHz": {"HSE06": 12.9, "DD-PBE0": 12.2, "r²SCAN": 13.7, "PBEsol": 15.0}, "axial_b_MHz": {"HSE06": 2.86, "DD-PBE0": 2.75, "r²SCAN": 2.6, "PBEsol": 2.97}, "principal_values_in_HSE06_MHz": [18.7, 10.1, 10.0], "axis_of_b_in_HSE06": "-0.52 0.71 0.48", "quadrupole_coupling_eQVzz/h_MHz": {"HSE06": -19.4, "DD-PBE0": -19.6, "r²SCAN": -18.7, "PBEsol": -18.4}, "η_in_HSE06": 0.69}, {"nucleus": "²³Na", "count": 1, "role": "the defect's own", "place_Å": "-0.13 0.56 -1.22", "from_the_nearest_atom_with_the_most_spin_Å": 2.85, "neighbours": "5 O at 2.17 to 2.59 Å and 1 S at 2.69 Å", "spin_on_each_atom": {"HSE06": 0.002, "DD-PBE0": 0.002, "r²SCAN": 0.002, "PBEsol": 0.003}, "spin_in_its_sphere_in_HSE06": {"s": 0.001}, "isotropic_a_MHz": {"HSE06": 4.31, "DD-PBE0": 3.22, "r²SCAN": 5.05, "PBEsol": 7.62}, "axial_b_MHz": {"HSE06": 0.38, "DD-PBE0": 0.38, "r²SCAN": 0.37, "PBEsol": 0.37}, "principal_values_in_HSE06_MHz": [5.07, 3.96, 3.9], "axis_of_b_in_HSE06": "-0.46 0.87 -0.15", "quadrupole_coupling_eQVzz/h_MHz": {"HSE06": -5.14, "DD-PBE0": -5.07, "r²SCAN": -4.97, "PBEsol": -4.78}, "η_in_HSE06": 0.64}, {"nucleus": "²⁹Si", "count": 1, "role": "the one with the most spin in HSE06", "place_Å": "0.67 -2.04 -0.37", "neighbours": "3 O at 1.69 to 1.73 Å and 1 S at 2.24 Å", "spin_on_each_atom": {"HSE06": 0.604, "DD-PBE0": 0.616, "r²SCAN": 0.602, "PBEsol": 0.568}, "spin_in_its_sphere_in_HSE06": {"s": 0.141, "p": 0.125, "d": 0.028}, "isotropic_a_MHz": {"HSE06": -1335, "DD-PBE0": -1356, "r²SCAN": -1324, "PBEsol": -1267}, "axial_b_MHz": {"HSE06": -44.1, "DD-PBE0": -46.2, "r²SCAN": -43.7, "PBEsol": -39.4}, "principal_values_in_HSE06_MHz": [-1423, -1296, -1286], "axis_of_b_in_HSE06": "0.72 -0.69 -0.05"}, {"nucleus": "¹⁷O", "count": 1, "place_Å": "-0.29 -3.21 0.38", "from_the_nearest_atom_with_the_most_spin_Å": 1.69, "neighbours": "2 Si at 1.59 to 1.69 Å", "spin_on_each_atom": {"HSE06": 0.092, "DD-PBE0": 0.091, "r²SCAN": 0.091, "PBEsol": 0.091}, "spin_in_its_sphere_in_HSE06": {"s": 0.017, "p": 0.053}, "isotropic_a_MHz": {"HSE06": -155, "DD-PBE0": -157, "r²SCAN": -160, "PBEsol": -153}, "core's_part_of_a_in_HSE06_MHz": 6.6, "axial_b_MHz": {"HSE06": -11.8, "DD-PBE0": -11.8, "r²SCAN": -11.9, "PBEsol": -11.2}, "principal_values_in_HSE06_MHz": [-179, -144, -143], "axis_of_b_in_HSE06": "0.94 0.16 -0.31", "quadrupole_coupling_eQVzz/h_MHz": {"HSE06": -5.04, "DD-PBE0": -5.12, "r²SCAN": -4.83, "PBEsol": -4.78}, "η_in_HSE06": 0.24}, {"nucleus": "¹⁷O", "count": 1, "place_Å": "1.82 -0.96 -1.08", "from_the_nearest_atom_with_the_most_spin_Å": 1.73, "neighbours": "2 Si at 1.59 to 1.73 Å and 1 Na at 2.48 Å", "spin_on_each_atom": {"HSE06": 0.123, "DD-PBE0": 0.123, "r²SCAN": 0.123, "PBEsol": 0.122}, "spin_in_its_sphere_in_HSE06": {"s": 0.013, "p": 0.08}, "isotropic_a_MHz": {"HSE06": -114, "DD-PBE0": -118, "r²SCAN": -119, "PBEsol": -109}, "core's_part_of_a_in_HSE06_MHz": 12.6, "axial_b_MHz": {"HSE06": -17.9, "DD-PBE0": -18.0, "r²SCAN": -18.2, "PBEsol": -17.0}, "principal_values_in_HSE06_MHz": [-150, -97.1, -95.3], "axis_of_b_in_HSE06": "0.11 0.95 -0.30", "quadrupole_coupling_eQVzz/h_MHz": {"HSE06": -4.64, "DD-PBE0": -4.73, "r²SCAN": -4.4, "PBEsol": -4.36}, "η_in_HSE06": 0.35}, {"nucleus": "²⁹Si", "count": 1, "place_Å": "-1.09 -3.63 1.69", "from_the_nearest_atom_with_the_most_spin_Å": 3.14, "neighbours": "4 O at 1.59 to 1.62 Å", "spin_on_each_atom": {"HSE06": 0.012, "DD-PBE0": 0.011, "r²SCAN": 0.013, "PBEsol": 0.014}, "spin_in_its_sphere_in_HSE06": {"s": 0.005, "p": 0.006, "d": 0.002}, "isotropic_a_MHz": {"HSE06": -45.3, "DD-PBE0": -41.0, "r²SCAN": -46.9, "PBEsol": -52.8}, "axial_b_MHz": {"HSE06": -2.78, "DD-PBE0": -2.73, "r²SCAN": -2.78, "PBEsol": -2.73}, "principal_values_in_HSE06_MHz": [-50.8, -42.6, -42.4], "axis_of_b_in_HSE06": "-0.15 -0.38 0.91"}, {"nucleus": "¹⁷O", "count": 1, "place_Å": "-0.51 -1.56 -1.49", "from_the_nearest_atom_with_the_most_spin_Å": 1.7, "neighbours": "2 Si at 1.59 to 1.70 Å and 1 Na at 2.17 Å", "spin_on_each_atom": {"HSE06": 0.018, "DD-PBE0": 0.017, "r²SCAN": 0.017, "PBEsol": 0.019}, "spin_in_its_sphere_in_HSE06": {"s": 0.003, "p": 0.009}, "isotropic_a_MHz": {"HSE06": -29.6, "DD-PBE0": -27.5, "r²SCAN": -30.8, "PBEsol": -34.2}, "core's_part_of_a_in_HSE06_MHz": 1.0, "axial_b_MHz": {"HSE06": -2.21, "DD-PBE0": -2.21, "r²SCAN": -2.21, "PBEsol": -2.14}, "principal_values_in_HSE06_MHz": [-34.1, -27.6, -27.3], "axis_of_b_in_HSE06": "0.71 -0.70 0.10", "quadrupole_coupling_eQVzz/h_MHz": {"HSE06": -5.76, "DD-PBE0": -5.85, "r²SCAN": -5.57, "PBEsol": -5.46}, "η_in_HSE06": 0.16}, {"nucleus": "¹⁷O", "count": 1, "place_Å": "2.93 -4.57 0.93", "from_the_nearest_atom_with_the_most_spin_Å": 3.63, "neighbours": "2 Si at 1.61 Å", "spin_on_each_atom": {"HSE06": 0.024, "DD-PBE0": 0.024, "r²SCAN": 0.024, "PBEsol": 0.025}, "spin_in_its_sphere_in_HSE06": {"s": 0.001, "p": 0.005}, "isotropic_a_MHz": {"HSE06": -7.94, "DD-PBE0": -7.54, "r²SCAN": -9.41, "PBEsol": -9.86}, "core's_part_of_a_in_HSE06_MHz": 0.68, "axial_b_MHz": {"HSE06": -1.26, "DD-PBE0": -1.27, "r²SCAN": -1.41, "PBEsol": -1.13}, "principal_values_in_HSE06_MHz": [-10.5, -6.7, -6.67], "axis_of_b_in_HSE06": "-0.50 0.72 -0.48", "quadrupole_coupling_eQVzz/h_MHz": {"HSE06": -5.36, "DD-PBE0": -5.45, "r²SCAN": -5.11, "PBEsol": -5.08}, "η_in_HSE06": 0.25}], "agreement_between_methods": {"about": "Each is against HSE06. The overlap is 1 − Σ|s − s′|/Σ(|s| + |s′|) over all atoms, and is 1 where their spins are the same. The counts and the mean are over the shells above that have a principal value of 5 MHz or more in HSE06, and the mean is of the changes' sizes, in the principal value whose axis lies nearest to that of HSE06's largest.", "DD-PBE0": {"overlap_of_the_atoms'_spins": 0.99, "shells_with_the_same_sign_of_a": "8 of 8", "same_strongest_shell": true, "mean_change_in_the_largest_principal_value_percent": 6}, "r²SCAN": {"overlap_of_the_atoms'_spins": 0.99, "shells_with_the_same_sign_of_a": "8 of 8", "same_strongest_shell": true, "mean_change_in_the_largest_principal_value_percent": 6}, "PBEsol": {"overlap_of_the_atoms'_spins": 0.96, "shells_with_the_same_sign_of_a": "8 of 8", "same_strongest_shell": true, "mean_change_in_the_largest_principal_value_percent": 17}}, "host_crystal": {"space_group": "P3_221", "primitive_cell_Å": ["4.9192 0.0000 0.0000", "-2.4596 4.2602 0.0000", "0.0000 0.0000 5.4160"], "supercell_matrix": [[-2, 1, 0], [-2, -3, 0], [2, 1, 2]], "nearest_image_Å": 13}, "run_times": ["a rough start in PBEsol or PBEsol+U, an HSE06 relaxation, and the couplings in HSE06 and then in the three other methods, in VASP (145 atoms): 3,403 s on 16 vCPUs (AMD EPYC)."]}